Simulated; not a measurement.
{"formula": "HfAs2", "space_group": "Pnma", "property": "surface energy and work function", "of": {"face": "(0 0 1)", "terminations": ["As, with As at 0.76 Å beneath it as cut", "As, with Hf at 0.12 Å beneath it as cut"]}, "method": {"name": "r²SCAN on a slab", "program": "dft", "known_error": "In our r²SCAN tests, work functions were 0.2 eV too low on average and up to 0.7 (37 faces of 16 crystals), and five elements' mean surface energies within 21% of measurement; compounds' are untested."}, "notes": ["The surface stress is rough: in our test on one face of a metal, it went from 0.8 to 1.9 N/m with the mesh and the thickness.", "The cut breaks 23.9 Hf–As (2.76 to 2.95 Å) and 8.0 As–As (2.91 Å) bonds per nm², for the two new faces together.", "The slab's two sides differ, so its energy and stress are their means, and any pair of numbers is in the order of the terminations.", "The slab is bare and stoichiometric. A learned potential (PET-OMat) chose its cut and starting positions, from which r²SCAN relaxed it, with its middle held. A reconstruction may have been missed, and no other thickness was tried.", "The values leave out spin–orbit coupling."], "caution": "Some of these results are doubtful; see the notes after them.", "structure": {"cell": {"a": 6.801, "b": 3.697, "c": 8.975}, "sites": [["Hf", "4c", 0.2262, 0.25, 0.1618], ["As", "4c", 0.0816, 0.25, 0.8522], ["As", "4c", 0.1183, 0.25, 0.4579]], "relaxed_in": "r²SCAN", "starting_structure": "a calculated one from the Materials Project", "slab": {"atoms": 24, "thickness_A": 18.0, "surface_cell": {"a": 3.7, "b": 6.8, "gamma": 90.0}}}, "values": {"mean_surface_energy_J_per_m2": 1.11, "work_function_eV": [5.47, 4.13], "mean_tensile_surface_stress_averaged_over_directions_N_per_m": 2.3, "outer_atoms_move_out_from_slab_middle_A": [{"As": 0.1}, {"As": 0.13}]}, "ground_state": {"method": "r²SCAN", "program": "dft", "energy_above_hull_meV_per_atom": 0, "magnetic_order": "none"}, "notes_on_the_results": {"notes": ["Relaxing moves As atoms by up to 1.0 Å, so the values are of a face that has rearranged, and may no longer end as it was cut.", "The remaining notes are on the crystal's structure and ground state.", "Learned potentials relaxed some other structures of this formula and put them higher, and DFT didn't calculate them, so one may still be lower."]}, "run_times": {"this_property": ["The learned potential PET-OMat, first guess at the structure, which DFT may not use (12 atoms): 7 s on 4 vCPUs (Intel Xeon).", "The learned potential PET-OMat, screening and relaxations of candidate slabs, 3 runs (at most 112 atoms): from 46 s (1 face) to 4.0 min (14 faces) on 16 vCPUs (AMD EPYC), summing to 5.5 min.", "r²SCAN relaxation in a fixed cell, 3 runs (cell with vacuum, 6 steps): from 41 s (24 atoms, 50 k-points) to 2.2 min (60 atoms, 20 k-points) on 16 vCPUs (AMD EPYC), summing to 4.1 min.", "r²SCAN single point, 6 runs: from 17 s (12 atoms, 960 k-points) to 2.7 min (60 atoms, 42 k-points, cell with vacuum) on 16 vCPUs (AMD EPYC), summing to 5.5 min.", "Together these used 4.0 vCPU-hours.", "These runs were for 3 cuts of its faces together."]}}